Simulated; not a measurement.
{"formula": "Ag4HfF10", "space_group": "I4/m", "property": "electric field gradients and quadrupole couplings", "method": {"name": "r²SCAN", "program": "dft", "known_error": "In our tests on 74 crystals, none a known magnet or with a U, 83 quadrupole couplings lay typically 10% from the measured ones, but small ones can be far off, and in four salts with nearly degenerate d orbitals Fe's Mössbauer splittings were mostly 1.6 to 3 times too large."}, "notes": ["The gradients are for atoms at rest. Vzz is the tensor's principal value of largest size. A coupling is the size of eQVzz/h, for the isotope's tabulated quadrupole moment Q (Stone, IAEA, INDC(NDS)-0833, 2021). A site's number counts its element's sites in the structure's order.", "Spin–orbit coupling is left out, which can move the gradients at and beside Hf. In our tests it moved some heavy elements' by next to nothing, and Bi's in Bi₂Se₃ by over half.", "The gradients are those of the magnetic state, whose order, uneven filling of the orbitals or slight distortion can give a site a gradient or an asymmetry that the structure's symmetry forbids. Where it makes a site's atoms differ, the largest is given. An NQR line leaves out the hyperfine field of that order, which would split it.", "The remaining notes are on the crystal's structure and ground state.", "Without a U, r²SCAN can turn an insulating oxide or halide with moments into a metal.", "r²SCAN can give a metal moments that are too large, or that the real one lacks, and can choose the wrong order."], "caution": "Some of these results are doubtful; see the notes after them.", "values": {"sites": {"Ag": {"Vzz_1e21_V_per_m2": -10.9, "asymmetry": 0.38}, "Hf": {"Vzz_1e21_V_per_m2": -1.22, "asymmetry": 0.0, "Vzz_axis": "along c", "isotope": "177Hf", "quadrupole_coupling_size_MHz": 99.8, "highest_NQR_line_MHz": 21.4}, "F1": {"Vzz_1e21_V_per_m2": -5.29, "asymmetry": 0.0}, "F2": {"Vzz_1e21_V_per_m2": 5.16, "asymmetry": 0.9}}}, "structure": {"cell": {"a": 8.612, "c": 5.404}, "sites": [["Ag", "8h", 0.1968, 0.4114, 0], ["Hf", "2a", 0, 0, 0], ["F", "4d", 0, 0.5, 0.25], ["F", "16i", 0.1146, 0.1649, 0.2274]], "relaxed_in": "r²SCAN", "starting_structure": "a calculated one from the Alexandria database"}, "ground_state": {"method": "r²SCAN", "program": "dft", "energy_above_hull_meV_per_atom": 45, "magnetic_order": "ferromagnetic", "kind_of_order_is_decided_in_this_method": false}, "notes_on_the_results": {"notes": ["At Ag, F1 and F2, a coarser mesh of k-points may change the gradient by up to a quarter, or by 0.04 × 10²¹ V/m² where it is small.", "Where the asymmetry is near 1, Vzz's sign and axis say little.", "The remaining notes are on the crystal's structure and ground state.", "The magnetic order is undecided, since the lowest states are too close to rank with confidence.", "The ground state's Fermi level lies about 0.2 eV below a gap of about 2.6 eV, with 2 holes between them for every 15 atoms."]}, "run_times": {"this_property": ["r²SCAN single point with electric field gradients, 2 runs (15 atoms, spin-polarised): 33 s (500 k-points) and 72 s (1,215 k-points) on 16 vCPUs (AMD EPYC)."]}}